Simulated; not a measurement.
{"material": "amorphous SiO₂/largely crystalline HfO₂ with an oxide layer of 75% Tc and 25% Ge", "family": "dipole layers between amorphous silica and largely crystalline hafnia", "design": {"dopant": "Ge", "codopant": "Tc", "share": 75}, "added_cations_1e14_per_cm2": {"Ge": 1.81, "Tc": 5.44}, "method": "Learned potentials made this structure. NEP89 quenched the two films, and PET-MAD relaxed them, and then, with every mass set to 25 u, melted the middle of the stack at 5000 K, held it at 3200 K for 4.5 ps, cooled it to 1400 K in 9 ps and then to 100 K, and relaxed it. r²SCAN at 500 eV (PAW, Γ point, dipole correction) then relaxed it for up to 12 steps, towards 0.12 eV/Å. Atoms tagged 0 stayed where the potentials put them, and those tagged 2 moved as one body. The undoped stacks' and crystalline oxides' values were calculated beforehand in the DFT code, with the same PAW files. A threshold shift is the vacuum step of a blank, which is the same stack with a layer of HfO₂, less this stack's. In trials with Tc alone, no chain of bonds joined the silica to the hafnia in 8 of 11 cells. The shift of such a cell is that of two separate faces with the oxide between them, and not of a bonded gate stack.", "check_against_measurements": "This method missed its check: for six elements, differences between mean shifts were 0.32 V off, where 0.25 was allowed and predicting no change gives 0.44. That supports a large change's direction, and not its size. The other quantities are unchecked. No measured shift was compared for Ge. No measured shift was compared for Tc.", "limits": "There is no silicon channel, gate metal or fixed charge, and the layer was put at the interface by hand. The potentials have no explicit long-range electrostatics. PET-MAD's energies favour large dipoles more than r²SCAN's do, so it probably exaggerates differences between layers. The slab's free faces can set its gap. The melt's height is fixed by an assumed volume for each oxide, which the added thickness mostly repeats.", "note": "This is one small glass. Its step scatters from glass to glass by 0.6 to 1.2 V, depending on the layer, so only the mean of many is a prediction. A state's shares are as the DFT code divides it among the atoms, and another division would give other shares.", "zero_of_the_shifts": "The blank only adds HfO₂ to HfO₂, which should shift nothing, yet its vacuum step lies 0.26 ± 0.05 V from that of the stack with no layer, for an unknown cause. So the zero of these shifts is unsure by about that much, and those from the blank were mostly more negative than the measured ones.", "left_out_of_the_mean_because": "the gap was under 0.2 eV", "r2SCAN": {"vacuum_step_hafnia_less_silica_eV": -2.93, "slab_gap_eV": 0.056, "highest_filled_state_shares": {"Si": 0.03, "O": 0.95, "Hf": 0.01, "Ge": 0.0, "Tc": 0.01}, "lowest_empty_state_shares": {"Si": 0.0, "O": 0.5, "Hf": 0.03, "Ge": 0.0, "Tc": 0.47}, "threshold_shift_V": 1.064, "largest_force_left_eV_per_angstrom": 0.9, "dopants": {"Ge": {"effective_coordination_number": 4.48, "oxygen_bond_angstrom": 1.801, "share_of_its_oxygens_on_Si": 0.11, "share_of_its_oxygens_on_Hf": 0.78}, "Tc": {"effective_coordination_number": 3.92, "oxygen_bond_angstrom": 1.724, "share_of_its_oxygens_on_Si": 0.04, "share_of_its_oxygens_on_Hf": 0.44}}, "Si_O_Si_bridges": 45, "oxygens_on_one_Si": 6, "O_O_bonds": 0}, "structure_from_the_learned_potentials": {"cell_angstrom": [10.5, 10.5, 32.0], "elements": "Si O O O O Si O Si O O O O O O O O Si O O O O Si Si O Si Si Si Si O O O O O O O O O Si O O O Si Si O O O Si O Si Si Si Si O O Si O O O O O O O Si Si O O Si Si O Si O O O O O O O Hf O O O O O O Hf Hf Hf Hf Hf Hf Hf O O Hf Hf Hf Hf Hf Hf Hf Hf Hf Hf O O O O O Hf O O O Hf O O Hf O O O O O O O O O O O O O Hf O O Hf O O O O O Hf O O O O O O O O O O O Ge Tc O O O O O Tc O Tc O Tc O O O O O Ge O O O Tc O O O Tc O", "tags": "000001100110010111111111100010001000000110111110011101001001010011111110221112121112121112222121111112212212211121221112221222122211222211122112111111111111111111111111111111111", "positions_angstrom": [[9.438, 1.567, 7.543], [3.667, 6.087, 7.702], [10.252, 8.343, 5.922], [7.912, 2.169, 7.696], [0.241, 3.894, 8.824], [1.004, 8.181, 12.058], [5.586, 7.466, 16.104], [0.986, 3.529, 7.451], [6.335, 0.138, 7.457], [6.647, 5.585, 11.701], [4.346, 10.38, 10.857], [3.45, 8.221, 9.226], [4.907, 9.695, 5.566], [1.868, 2.325, 10.311], [9.073, 8.654, 8.422], [2.722, 4.503, 11.685], [1.354, 5.097, 12.409], [6.555, 0.894, 11.61], [0.308, 4.99, 11.164], [4.419, 9.78, 13.475], [2.556, 8.722, 11.878], [6.306, 7.002, 10.936], [7.18, 1.461, 12.976], [1.258, 6.708, 12.725], [9.904, 4.817, 9.864], [6.342, 1.71, 7.812], [2.511, 9.424, 8.636], [1.383, 8.343, 6.126], [0.129, 9.226, 12.974], [2.467, 2.821, 7.573], [5.47, 8.047, 7.506], [5.261, 2.635, 6.996], [7.392, 3.08, 12.69], [9.355, 0.16, 6.762], [1.267, 4.969, 6.776], [10.402, 2.577, 6.687], [9.43, 6.233, 9.162], [3.481, 10.419, 5.977], [10.253, 1.352, 8.937], [1.711, 10.29, 9.704], [5.497, 6.544, 9.596], [2.72, 5.62, 6.456], [4.808, 0.326, 14.697], [8.53, 4.129, 10.472], [5.851, 1.683, 9.317], [5.273, 8.007, 11.719], [2.9, 2.9, 11.448], [7.583, 8.795, 6.177], [6.082, 9.27, 6.642], [5.256, 1.23, 10.727], [4.134, 9.189, 11.993], [9.203, 7.721, 9.762], [2.229, 6.995, 5.692], [10.488, 0.828, 11.442], [9.071, 9.065, 6.833], [2.196, 9.582, 5.407], [5.377, 10.04, 16.015], [1.453, 8.596, 7.732], [3.56, 4.339, 5.789], [7.755, 7.725, 10.572], [3.37, 10.364, 7.618], [0.014, 8.058, 10.708], [4.518, 7.212, 8.515], [3.714, 2.834, 6.476], [8.552, 0.614, 13.204], [3.542, 1.264, 15.064], [10.139, 0.298, 12.934], [7.794, 4.436, 11.892], [4.439, 2.579, 11.09], [0.836, 1.096, 10.109], [6.096, 1.226, 14.151], [3.457, 1.497, 5.546], [0.219, 9.791, 24.566], [3.723, 2.017, 24.775], [9.39, 6.747, 15.295], [1.041, 10.108, 18.424], [5.485, 3.457, 22.942], [7.222, 0.545, 26.155], [5.705, 5.851, 21.919], [7.218, 9.79, 24.568], [3.5, 1.018, 20.686], [5.412, 8.67, 22.899], [0.105, 3.549, 21.037], [5.47, 6.952, 26.586], [7.225, 4.649, 22.5], [3.721, 0.543, 26.154], [1.873, 2.358, 14.507], [7.186, 9.908, 22.473], [2.959, 9.991, 19.271], [1.97, 8.382, 25.051], [8.971, 3.135, 25.071], [8.969, 4.509, 26.54], [1.972, 1.695, 26.59], [8.949, 2.06, 21.249], [5.471, 8.382, 25.051], [0.222, 10.052, 22.378], [1.857, 2.276, 21.305], [5.448, 2.156, 21.224], [5.435, 7.572, 20.637], [3.839, 4.937, 22.423], [3.735, 10.056, 22.427], [7.22, 5.801, 26.165], [3.72, 5.802, 26.165], [8.796, 5.952, 22.264], [8.97, 6.95, 26.586], [5.469, 9.756, 26.518], [8.995, 0.628, 22.711], [1.968, 4.509, 26.54], [5.471, 3.133, 25.072], [9.17, 10.374, 16.902], [4.447, 9.275, 20.606], [3.541, 6.641, 21.016], [0.22, 5.801, 26.164], [2.475, 3.53, 16.345], [3.718, 4.541, 24.586], [0.221, 0.545, 26.154], [7.296, 8.338, 21.125], [5.515, 4.52, 16.606], [9.037, 8.586, 22.923], [0.219, 4.543, 24.584], [5.47, 4.51, 26.539], [7.221, 4.543, 24.585], [2.017, 5.888, 22.739], [0.221, 2.02, 24.775], [8.973, 9.754, 26.519], [1.969, 6.951, 26.584], [1.976, 0.668, 22.692], [3.72, 7.265, 24.769], [0.219, 7.264, 24.767], [8.971, 8.38, 25.051], [6.71, 9.972, 18.235], [5.328, 0.753, 22.672], [1.972, 3.134, 25.071], [8.971, 1.694, 26.593], [7.22, 7.264, 24.768], [7.222, 2.019, 24.776], [3.432, 1.172, 17.896], [6.903, 5.703, 14.756], [0.193, 4.866, 22.49], [5.473, 1.694, 26.593], [1.971, 9.756, 26.519], [0.232, 1.032, 20.93], [8.954, 3.407, 22.946], [3.716, 9.79, 24.566], [9.876, 9.006, 20.653], [8.922, 4.051, 15.632], [3.717, 3.485, 21.109], [0.366, 6.654, 21.203], [1.872, 3.428, 22.952], [0.402, 1.115, 14.079], [1.998, 7.361, 21.566], [8.564, 5.411, 14.707], [8.889, 5.162, 12.922], [7.169, 0.839, 21.032], [8.624, 1.696, 19.046], [0.932, 1.577, 16.512], [2.604, 2.037, 12.752], [2.86, 2.814, 17.879], [7.152, 1.806, 16.718], [7.151, 1.186, 18.252], [4.016, 5.575, 14.528], [0.364, 10.464, 16.841], [0.944, 9.326, 15.771], [1.894, 8.889, 20.582], [7.208, 3.366, 20.988], [8.616, 6.737, 19.621], [5.839, 1.979, 19.068], [5.396, 8.778, 17.312], [4.066, 3.768, 18.513], [1.993, 8.56, 22.941], [3.74, 8.958, 17.878], [4.665, 5.877, 16.057], [5.795, 7.634, 18.743], [3.378, 6.1, 17.117], [1.149, 4.159, 13.717], [9.068, 7.494, 21.025], [1.645, 2.812, 19.118]]}, "structure_after_r2SCAN": {"cell_angstrom": [10.5, 10.5, 32.0], "elements": "Si O O O O Si O Si O O O O O O O O Si O O O O Si Si O Si Si Si Si O O O O O O O O O Si O O O Si Si O O O Si O Si Si Si Si O O Si O O O O O O O Si Si O O Si Si O Si O O O O O O O Hf O O O O O O Hf Hf Hf Hf Hf Hf Hf O O Hf Hf Hf Hf Hf Hf Hf Hf Hf Hf O O O O O Hf O O O Hf O O Hf O O O O O O O O O O O O O Hf O O Hf O O O O O Hf O O O O O O O O O O O Ge Tc O O O O O Tc O Tc O Tc O O O O O Ge O O O Tc O O O Tc O", "tags": "000001100110010111111111100010001000000110111110011101001001010011111110221112121112121112222121111112212212211121221112221222122211222211122112111111111111111111111111111111111", "positions_angstrom": [[9.438, 1.567, 7.543], [3.667, 6.087, 7.702], [10.252, 8.343, 5.922], [7.912, 2.169, 7.696], [0.241, 3.894, 8.824], [1.041, 8.254, 12.003], [5.704, 7.83, 16.127], [0.986, 3.529, 7.451], [6.335, 0.138, 7.457], [6.678, 5.663, 11.755], [4.414, 10.418, 10.853], [3.45, 8.221, 9.226], [4.907, 9.695, 5.566], [1.933, 2.354, 10.201], [9.073, 8.654, 8.422], [2.761, 4.53, 11.658], [1.397, 5.186, 12.322], [6.637, 0.984, 11.58], [0.354, 5.054, 11.108], [4.42, 9.914, 13.483], [2.59, 8.816, 11.875], [6.316, 7.056, 10.955], [7.254, 1.555, 12.945], [1.325, 6.783, 12.654], [9.909, 4.831, 9.848], [6.342, 1.71, 7.812], [2.511, 9.424, 8.636], [1.383, 8.343, 6.126], [0.164, 9.291, 12.936], [2.467, 2.821, 7.573], [5.47, 8.047, 7.506], [5.261, 2.635, 6.996], [7.453, 3.173, 12.738], [9.355, 0.16, 6.762], [1.267, 4.969, 6.776], [10.402, 2.577, 6.687], [9.43, 6.233, 9.162], [3.481, 10.419, 5.977], [10.253, 1.352, 8.937], [1.721, 10.298, 9.714], [5.49, 6.579, 9.634], [2.72, 5.62, 6.456], [4.818, 0.542, 14.613], [8.561, 4.176, 10.534], [5.818, 1.745, 9.309], [5.304, 8.072, 11.766], [2.895, 2.922, 11.389], [7.583, 8.795, 6.177], [6.082, 9.27, 6.642], [5.302, 1.276, 10.736], [4.167, 9.261, 12.001], [9.21, 7.728, 9.751], [2.229, 6.995, 5.692], [10.605, 0.962, 11.49], [9.071, 9.065, 6.833], [2.196, 9.582, 5.407], [5.277, 10.386, 16.054], [1.453, 8.596, 7.732], [3.56, 4.339, 5.789], [7.769, 7.755, 10.57], [3.37, 10.364, 7.618], [0.023, 8.099, 10.687], [4.518, 7.212, 8.515], [3.714, 2.834, 6.476], [8.623, 0.705, 13.178], [3.599, 1.557, 14.913], [10.199, 0.36, 12.933], [7.837, 4.534, 11.946], [4.458, 2.573, 11.207], [0.875, 1.131, 10.078], [6.165, 1.322, 14.113], [3.457, 1.497, 5.546], [-0.088, 10.538, 24.416], [3.416, 2.764, 24.624], [10.155, 6.571, 15.259], [0.836, 10.569, 18.087], [5.156, 4.162, 22.795], [6.915, 1.292, 26.004], [5.342, 6.551, 21.854], [6.91, 10.538, 24.417], [3.19, 1.681, 20.546], [5.14, 9.376, 22.73], [-0.184, 4.27, 20.87], [5.162, 7.699, 26.435], [6.878, 5.337, 22.349], [3.414, 1.291, 26.003], [1.867, 2.543, 14.436], [6.93, 10.626, 22.332], [2.66, 10.583, 19.043], [1.663, 9.13, 24.9], [8.664, 3.883, 24.92], [8.661, 5.257, 26.389], [1.664, 2.442, 26.44], [8.66, 2.778, 21.067], [5.163, 9.129, 24.9], [-0.071, 10.776, 22.228], [1.562, 2.972, 21.105], [5.125, 2.846, 21.035], [5.069, 8.242, 20.628], [3.459, 5.608, 22.281], [3.422, 10.811, 22.272], [6.912, 6.549, 26.014], [3.412, 6.549, 26.014], [8.406, 6.68, 21.964], [8.662, 7.698, 26.435], [5.162, 10.503, 26.367], [8.707, 1.379, 22.56], [1.661, 5.257, 26.389], [5.164, 3.881, 24.921], [9.25, 10.635, 16.262], [4.048, 9.906, 20.508], [3.182, 7.317, 20.874], [-0.088, 6.548, 26.013], [2.483, 3.952, 16.095], [3.411, 5.289, 24.435], [-0.086, 1.292, 26.003], [7.019, 8.951, 21.008], [5.748, 4.948, 16.841], [8.758, 9.356, 22.763], [-0.088, 5.29, 24.433], [5.163, 5.257, 26.388], [6.913, 5.291, 24.434], [1.662, 6.622, 22.606], [-0.087, 2.767, 24.624], [8.666, 10.502, 26.368], [1.662, 7.698, 26.433], [1.665, 1.406, 22.553], [3.413, 8.012, 24.618], [-0.088, 8.012, 24.616], [8.663, 9.128, 24.9], [6.702, 10.624, 18.287], [5.048, 1.46, 22.506], [1.665, 3.881, 24.92], [8.664, 2.441, 26.442], [6.913, 8.012, 24.617], [6.915, 2.767, 24.626], [3.296, 1.681, 17.798], [7.504, 6.045, 15.187], [-0.142, 5.578, 22.327], [5.166, 2.441, 26.442], [1.664, 10.504, 26.368], [-0.065, 1.72, 20.774], [8.657, 4.177, 22.79], [3.408, 10.537, 24.415], [9.544, 9.698, 20.431], [9.262, 3.992, 15.586], [3.408, 4.177, 20.938], [0.002, 7.401, 21.09], [1.582, 4.172, 22.769], [0.411, 1.081, 14.234], [1.663, 8.091, 21.436], [9.016, 5.453, 14.791], [8.936, 5.27, 12.968], [6.898, 1.491, 20.864], [8.421, 2.422, 18.948], [1.043, 2.031, 16.42], [2.398, 2.071, 12.648], [2.626, 3.295, 17.697], [6.939, 2.268, 16.646], [6.915, 1.826, 18.241], [4.657, 5.718, 14.412], [0.418, 10.826, 16.362], [1.237, 9.583, 15.615], [1.493, 9.613, 20.469], [6.885, 4.051, 20.853], [8.385, 7.518, 19.3], [5.528, 2.609, 18.972], [5.154, 9.109, 17.241], [3.776, 4.288, 18.366], [1.703, 9.293, 22.805], [3.5, 9.392, 17.811], [4.94, 6.163, 15.999], [5.607, 8.241, 18.763], [3.464, 6.41, 16.76], [1.123, 4.292, 13.649], [8.73, 8.208, 20.764], [1.359, 3.35, 18.906]]}, "run_times": ["melt and quench of 2 cells with the learned potential PET-MAD, 64 runs (177 atoms): 2,318 to 9,558 s each on 4 vCPUs (AMD EPYC, Intel Xeon).", "r²SCAN relaxation, 124 runs (177 atoms): 171 to 2,116 s each on 16 vCPUs (AMD EPYC, Intel Xeon).", "HSE06 single point, 3 runs (177 atoms): 938 to 993 s each on 16 vCPUs (AMD EPYC)."]}